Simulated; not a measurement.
{"title": "Selective deposition: a molecule's loss from a full layer of BuCCH [1-hexyne] on bare TiN(100), by H₂ [hydrogen]", "notation": "A star marks what is bound to the surface. Where an atom or a bond is called the face's, it may be the layer's.", "scope": "Only a few sorts of loss were searched, and “the by-product” is whatever leaves the layer. The co-reactant has to react within the layer. Any that splits elsewhere on the metal and diffuses in is left out. No other isomer of what leaves was searched.", "series": [{"series": "Selective deposition: a molecule's loss from a layer of BuCCH [1-hexyne] on each surface, by H₂ [hydrogen]", "what_changes": "the surface"}, {"series": "Selective deposition: a molecule's loss from a layer of each inhibitor on bare TiN(100), by H₂ [hydrogen]", "what_changes": "the inhibitor"}, {"series": "Selective deposition: a molecule's loss from a layer of BuCCH [1-hexyne] on bare TiN(100), by each co-reactant", "what_changes": "the co-reactant"}], "method": {"slab": "The slab was cut from the bulk crystal, with 4 atomic layers. The lowest 2 are held at the bulk's places. Its pattern was then repeated in a wider cell. It carries a layer of C₆H₉ from BuCCH, held by C–Ti bonds (BuCCH → C₆H₉* + ½ H₂), with 10 in the cell, or 5.6 per nm². Learned potentials proposed that packing, and it's full by our own criterion. For each sort of loss up to three molecules were tried, from the half that the potential finds better held (or the nearest pairs, for a disulfide), and the easiest is given. A weaker one may go sooner, and the last ones later. For this record DFT relaxed all but the 80 held atoms of the slab's 310 (Ti₈₀C₆₀H₉₀N₈₀), in a periodic cell of 13.36 by 13.36 Å at 90° (1.78 nm²) that is 30 Å high.", "dft": "Plane-wave PAW DFT, with a cutoff of 510 eV (around which the plane waves fade out), a 2×2 mesh of k-points shifted from Γ by 0.5 and 0.5 of a step, Gaussian smearing of 0.2 eV and a dipole correction. Each gas is one molecule in a box, at the same cutoff. Structures were converged on r²SCAN+rVV10's own forces, to 0.03 eV/Å unless a doubt says otherwise, by our optimiser, in which a learned potential only chooses the next point. Each energy is then a single point with a search for lower electronic states, magnetic ones included. The values in optB88-vdW, rev-vdW-DF2 and RPBE are such single points on r²SCAN+rVV10's structures, and not those methods' own minima or saddles. RPBE has no dispersion term, so can put a state that dispersion binds, as it does a large adsorbed molecule, far too high.", "search_for_poses": "The bound state is the lowest unreacted one that the searches for reactions met, so only places near the reacting sites were tried.", "search_for_reactions": "The sorts of reaction were chosen by rule, from the molecule's groups and the face's sites. Each was searched with the potential PET-MAD (PET-MAD-S 1.6, learned from r²SCAN without spin), with D3(BJ) added, from many docked starts at a few sites of each kind, by climbing from half-made bonds and by driving them. DFT followed the likeliest paths of the likeliest sorts, going by their tops and by how firmly their products are held. A product is its own path's, and a lower one may lie at another site. A saddle has a negative curvature in DFT, and was followed down on both sides. No barrier was searched for between the gas, the bound state and a path's own start. A lower path, or another reaction altogether, may exist.", "warnings": "The optimiser's points go through the program's interface for dynamics, which can warn of a trajectory's energy whenever the search jumps to an unrelated structure. A real change of electronic state at a given structure shows against its single point, and is then listed as a doubt.", "states": "All of these are r²SCAN+rVV10's, unless a key names another method. An atom's number is its place in the cell, and a bonded neighbour is any atom within about 1.3 times the sum of the covalent radii, which at a saddle can be a mere contact. Energies count from the surface before the step, with any arriving gas far away. An imaginary wavenumber is from DFT's curvature along a direction that the optimiser's model gave, so its size is a lower limit. Where a molecule has no bound empty level, its LUMO is a state of its box. A d band's centre is taken from 10 eV below the Fermi level to 5 eV above. The dipole is the whole cell's, and is positive where its positive end is on top. Lists of vibrations hold the other atoms still, and so can give a smaller imaginary one. Positions are those of the molecule and the atoms that hold it, with the vacuum along +z."}, "known_errors": ["This method's transition states missed our check against measurements: r²SCAN+rVV10 put 18 of 19, mostly of small molecules on silicon and metals, lower against the gas than experiments do, and was off by 0.38 eV on average (76% of their mean size, or 3.7 decades in a rate at 250 °C), and rev-vdW-DF2 by 0.30 eV (59%). A second check judged r²SCAN+rVV10's mean errors by pass marks that we fixed beforehand. Its measurements are mostly of small molecules, and its desorptions mostly of weakly bound ones, near 200 K. The 55 free-energy barriers to desorption from metals were 22% off, mostly too high, which passes, but is no better than guessing one value for all (rev-vdW-DF2 was 30% off, mostly too low, and misses). Without Au and Ag r²SCAN+rVV10's error is 32%, which would miss. The 31 on bare oxides and graphite were 18% off, which passes (rev-vdW-DF2 was 29% off, and misses). The 20 prefactors of desorption were 1.5 decades off, mostly too high, which only just passes, but is no better than guessing one value for all. The 16 free-energy barriers to a first reaction on metals were 26% off, mostly too low, which misses (rev-vdW-DF2 was 26% off, mostly too low, and misses). The 14 free-energy barriers to a layer's decomposition on metals were 51% off, mostly too high, which misses, and is no better than guessing one value for all (rev-vdW-DF2 was 50% off, and misses). The worst was four times too high, in a perfect layer that left its fragments no free site, and 3 more layers gave no value. The 10 chances that a precursor reacts at a collision were 4.2 decades off, too high in 8, which misses, and is no better than guessing one value for all (rev-vdW-DF2 was 4.0 decades off, too high in 8, and misses). About half of those references are our estimates from the dose that saturates a face, whereas the calculation is for its best site. The 12 chances that H₂ or CH₄ reacts at a collision with a metal were 1.6 decades off, too high in 12, which passes (rev-vdW-DF2 was 1.0 decades off, too high in 10, and passes). The 43 full layers' densities were 27% off, which misses. On metals the outcome was right for 42 of 43 molecules that react on heating, and 18 of 27 that leave whole, which misses. Another 5 of its slowest cases hadn't ended. No rate was checked for a precursor of Mo, Ru or Hf, on a native oxide, or for any precursor on a layer.", "Outside the rates, energies are electronic ones, extrapolated to no smearing, with no zero-point, thermal or entropy terms and no spin–orbit coupling. They hold for this slab and coverage, and the slab's size wasn't varied for this case.", "The layer is one small, perfect patch, and its neighbours' rearranging adds noise to every energy. A molecule beside a gap, a step or an earlier loss may go much sooner. One that has made further bonds to the face or to its neighbours, which this layer leaves out, may go much later.", "These are calculated steps on ideal slabs, and no forecast of whether or where a film grows, even where the methods agree. A rule that we built on such steps called 22 of 50 published cases of selective deposition rightly (44%), where always saying “no selectivity” gets 25."], "binding": {"value": {"quantity": "adsorption energy, which is negative where it binds. With its sign turned it's the barrier to desorption, if none lies in the way of adsorption", "eV": {"r²SCAN+rVV10": -0.34, "optB88-vdW": -0.31, "rev-vdW-DF2": -0.29, "RPBE": 0.06}, "agreement": "The slab's 3 methods with dispersion agree on the sign, and span 0.05 eV, or 15% of r²SCAN+rVV10's value. RPBE, without dispersion, has the opposite sign to r²SCAN+rVV10."}, "held_by": "no bond or hydrogen bond, going by distances", "shortest_distances_Å": {"its H to the face's Ti": 2.16}, "its_most_stretched_bond": "H–H, by 3%", "states": {"the surface alone": {"bonded_neighbours_Å": {"Ti123": "N103 2.00, N159 2.10, N158 2.11, N155 2.12, N156 2.12"}, "bader_charges_e": {"Ti123": 1.89}, "work_function_eV": 3.56, "d_band_centres_from_the_fermi_level_eV": {"Ti123": 0.62}, "dipole_e_Å": -1.09}, "the free molecule": {"bonded_neighbours_Å": {"H311": "H312 0.74", "H312": "H311 0.74"}, "bader_charges_e": {"H311": 0.0, "H312": 0.0}, "homo_lumo_gap_eV": {"r²SCAN+rVV10": 10.91}}, "the bound molecule": {"bonded_neighbours_Å": {"Ti123": "N103 2.05, N159 2.11, N158 2.11, N156 2.13, N155 2.13", "H311": "H312 0.77", "H312": "H311 0.77"}, "bader_charges_e": {"Ti123": 1.88, "H311": 0.0, "H312": -0.01, "sum over the atoms from the gas": -0.01}, "work_function_eV": 3.52, "dipole_e_Å": -1.05}}, "vibrations": {"method": "r²SCAN+rVV10, harmonic, with imaginary wavenumbers written as negative", "moving_atoms": "H2", "zero_point_energy_less_the_reactants_eV": 0.14, "wavenumbers_per_cm": [4048, 1015, 601, 345, 345, 256]}, "positions_Å": "N103 -1.34 9.35 10.24; Ti123 -1.33 9.34 12.28; N155 -3.35 10.01 12.32; N156 -0.66 11.36 12.35; N158 -1.99 7.34 12.30; N159 0.66 8.66 12.30; H311 -1.60 9.06 14.40; H312 -0.91 9.40 14.40"}, "reactions": [{"sort": "the group's replacement by the co-reactant", "equation": "C₆H₉* + H₂ → BuCCH + H*", "reacting_bonds": {"where_the_path's_search_began": "at a Ti atom bonded to one C and five N, for the third molecule that was tried", "bonds_to_form": ["H312–C236"], "bonds_to_break": ["H311–H312"], "pairs_that_the_search_drew_together": ["H311–Ti128"], "bonds_free_to_break_or_stay": ["C236–Ti128"]}, "outcome": "One saddle was found on the path. The product has a lower form, which a learned potential found and DFT relaxed, and the way to it wasn't calculated.", "values": [{"quantity": "barrier, from the bound molecule to the highest saddle", "eV": {"r²SCAN+rVV10": 0.64, "optB88-vdW": 0.68, "rev-vdW-DF2": 0.63, "RPBE": 0.82}, "agreement": "The slab's 3 methods with dispersion span 0.05 eV, or 8% of r²SCAN+rVV10's value."}, {"quantity": "energy of the highest saddle, from the reactants apart", "eV": {"r²SCAN+rVV10": 0.3, "optB88-vdW": 0.38, "rev-vdW-DF2": 0.34, "RPBE": 0.89}, "agreement": "The slab's 3 methods with dispersion agree on the sign, and span 0.08 eV, or 27% of r²SCAN+rVV10's value. RPBE, without dispersion, has the same sign as r²SCAN+rVV10."}, {"quantity": "reaction energy with all the products on the surface, from the reactants apart", "eV": {"r²SCAN+rVV10": 0.14, "optB88-vdW": 0.2, "rev-vdW-DF2": 0.19, "RPBE": 0.88}, "agreement": "The slab's 3 methods with dispersion agree on the sign, and span 0.06 eV, or 43% of r²SCAN+rVV10's value. RPBE, without dispersion, has the same sign as r²SCAN+rVV10."}, {"quantity": "reaction energy with the by-product in the gas, from the reactants apart", "eV": {"r²SCAN+rVV10": 1.56, "optB88-vdW": 1.79, "rev-vdW-DF2": 1.41, "RPBE": -0.07}, "agreement": "The slab's 3 methods with dispersion agree on the sign, and span 0.38 eV, or 24% of r²SCAN+rVV10's value. RPBE, without dispersion, has the opposite sign to r²SCAN+rVV10."}, {"quantity": "the same, with the product in its settled form", "eV": {"r²SCAN+rVV10": 1.07, "optB88-vdW": 1.22, "rev-vdW-DF2": 0.91, "RPBE": -0.84}, "agreement": "The slab's 3 methods with dispersion agree on the sign, and span 0.31 eV, or 29% of r²SCAN+rVV10's value. RPBE, without dispersion, has the opposite sign to r²SCAN+rVV10."}, {"quantity": "desorption energy of the by-product, which includes the surface's relaxation afterwards, with no barrier searched for", "eV": {"r²SCAN+rVV10": 1.42, "optB88-vdW": 1.59, "rev-vdW-DF2": 1.22, "RPBE": -0.96}, "agreement": "The slab's 3 methods with dispersion agree on the sign, and span 0.37 eV, or 26% of r²SCAN+rVV10's value. RPBE, without dispersion, has the opposite sign to r²SCAN+rVV10."}], "states": [{"state": "the path's start", "is": "a minimum", "energy_eV": -0.34, "lengths_Å": {"H312–C236": 3.24, "H311–H312": 0.77, "H311–Ti128": 3.44, "C236–Ti128": 2.07}, "bonded_neighbours_Å": {"Ti128": "C236 2.07, N159 2.10, N158 2.10, N147 2.13, N146 2.14, N108 2.25", "C236": "C237 1.23, Ti128 2.07", "H311": "H312 0.77", "H312": "H311 0.77"}, "bader_charges_e": {"Ti128": 2.0, "C236": -0.11, "H311": 0.0, "H312": -0.01, "sum over the atoms from the gas": -0.01}, "work_function_eV": 3.52, "dipole_e_Å": -1.05}, {"state": "the saddle", "is": "a saddle", "energy_eV": 0.3, "lengths_Å": {"H312–C236": 1.34, "H311–H312": 1.03, "H311–Ti128": 3.21, "C236–Ti128": 2.23}, "angles_deg": {"H311–H312–C236": 180, "Ti128–C236–H312": 88}, "imaginary_wavenumber_per_cm": 863, "bonded_neighbours_Å": {"Ti128": "N147 2.10, N146 2.10, N108 2.13, N158 2.13, N159 2.14, C236 2.23", "C236": "C237 1.23, H312 1.34, Ti128 2.23", "H311": "Ti123 1.87", "H312": "C236 1.34"}, "bader_charges_e": {"Ti128": 1.96, "C236": -0.07, "H311": -0.39, "H312": 0.3}, "work_function_eV": 3.51, "dipole_e_Å": -1.03, "other_bonds_since_the_reactants": "Ti123–H311 formed"}, {"state": "the path's end", "is": "a minimum", "energy_eV": 0.14, "lengths_Å": {"H312–C236": 1.1, "H311–H312": 1.56, "H311–Ti128": 3.43, "C236–Ti128": 2.49}, "bonded_neighbours_Å": {"Ti128": "N108 2.07, N146 2.10, N147 2.10, N158 2.13, N159 2.13, C236 2.49", "C236": "H312 1.10, C237 1.22, Ti128 2.49", "H311": "Ti123 1.74", "H312": "C236 1.10"}, "bader_charges_e": {"Ti128": 1.92, "C236": -0.05, "H311": -0.46, "H312": 0.28}, "work_function_eV": 3.52, "dipole_e_Å": -1.05, "other_bonds_since_the_reactants": "Ti123–H311 formed"}, {"state": "the surface after the step", "is": "a minimum", "lengths_Å": {"H311–Ti128": 3.29}, "bonded_neighbours_Å": {"Ti128": "N108 1.98, N159 2.07, N147 2.10, N146 2.10, N158 2.11", "H311": "Ti123 1.72"}, "bader_charges_e": {"Ti128": 1.9, "H311": -0.45}, "work_function_eV": 3.61, "dipole_e_Å": -1.12, "other_bonds_since_the_reactants": "Ti123–H311 and Ti129–C206 formed"}, {"state": "the leaving gas", "is": "a molecule of C₆H₁₀", "lengths_Å": {"H312–C236": 1.06}, "bonded_neighbours_Å": {"C236": "H312 1.06, C237 1.20", "H312": "C236 1.06"}, "bader_charges_e": {"C236": 0.07, "H312": 0.14}, "homo_lumo_gap_eV": {"r²SCAN+rVV10": 6.49}}, {"state": "the settled product", "bonded_neighbours_Å": {"Ti128": "H311 1.73, N159 2.11, N147 2.11, N146 2.11, N158 2.11, N108 2.22", "H311": "Ti128 1.73"}, "bader_charges_e": {"Ti128": 1.94, "H311": -0.48}, "work_function_eV": 3.61, "dipole_e_Å": -1.14}], "vibrations_at_its_top": {"method": "r²SCAN+rVV10, harmonic, with imaginary wavenumbers written as negative", "moving_atoms": "C6H11", "zero_point_energy_less_the_reactants_eV": 0.06, "wavenumbers_per_cm": [3089, 3081, 3068, 3038, 3013, 3010, 3009, 2997, 2971, 2111, 1494, 1486, 1483, 1479, 1465, 1427, 1394, 1376, 1374, 1336, 1326, 1303, 1264, 1234, 1124, 1115, 1104, 1065, 1025, 970, 949, 922, 903, 782, 736, 534, 520, 432, 384, 346, 270, 262, 181, 159, 142, 128, 101, 89, 84, 71, -848]}, "positions_Å": {"the saddle": "N108 0.00 6.68 10.26; Ti123 -1.33 9.35 12.36; Ti128 0.01 6.66 12.39; N146 -0.67 4.67 12.35; N147 2.01 6.01 12.35; N158 -2.01 7.34 12.28; N159 0.68 8.68 12.28; C236 -0.13 6.94 14.59; C237 0.23 6.06 15.37; C238 0.66 5.01 16.29; C239 1.34 5.55 17.55; C240 1.57 4.47 18.60; C241 2.24 5.00 19.86; H242 1.35 4.34 15.76; H243 -0.21 4.39 16.54; H244 2.29 6.01 17.27; H245 0.72 6.35 17.98; H246 2.17 3.67 18.17; H247 0.61 4.02 18.87; H248 1.63 5.77 20.34; H249 3.21 5.45 19.64; H250 2.40 4.20 20.59; H311 -1.16 9.04 14.19; H312 -0.71 8.13 14.37", "the surface after the step": "N108 0.00 6.67 10.25; Ti123 -1.34 9.35 12.45; Ti128 0.00 6.68 12.23; N146 -0.67 4.69 12.36; N147 1.99 6.03 12.39; N158 -2.00 7.34 12.29; N159 0.62 8.65 12.22; H311 -1.13 9.11 14.15"}}], "run_times": ["r²SCAN+rVV10 relaxation, with the learned potential PET-MAD choosing the steps, 9 runs (296 to 312 atoms): 328 to 1,022 s each on 32 vCPUs (AMD EPYC, Intel Xeon).", "r²SCAN+rVV10 single point, with a search for lower electronic states, 15 runs (296 to 312 atoms): 564 to 2,073 s each on 32 vCPUs (AMD EPYC, Intel Xeon).", "r²SCAN+rVV10 relaxation of a molecule in the DFT code, with the learned potential PET-MAD choosing the steps, 3 runs (2 to 16 atoms): 15 to 44 s each on 8 vCPUs (AMD EPYC).", "r²SCAN+rVV10 single point of a molecule in the DFT code, with a search for lower electronic states, 3 runs (2 to 16 atoms): 15 to 78 s each on 8 vCPUs (AMD EPYC).", "search for the step's paths with the learned potential PET-MAD and D3(BJ) (312 atoms): 5,949 s on 32 vCPUs (AMD EPYC).", "r²SCAN+rVV10 search for saddles and their ends in the DFT code, with the learned potential PET-MAD choosing the steps, 2 runs (312 atoms): 2,144 to 4,369 s each on 32 vCPUs (AMD EPYC, Intel Xeon).", "anneals by molecular dynamics, and relaxations with a learned potential, and not DFT, 2 runs (296 atoms): 57 to 91 s each on one shared H100.", "rev-vdW-DF2 single point, with a search for lower electronic states, 3 runs (296 to 310 atoms): 308 to 331 s each on 32 vCPUs (AMD EPYC).", "optB88-vdW single point, with a search for lower electronic states, 3 runs (296 to 310 atoms): 288 to 2,417 s each on 32 vCPUs (AMD EPYC, Intel Xeon).", "RPBE single point, with a search for lower electronic states, 3 runs (296 to 310 atoms): 339 to 410 s each on 32 vCPUs (Intel Xeon).", "rev-vdW-DF2 single point of a molecule in the DFT code, with a search for lower electronic states, 3 runs (2 to 16 atoms): 9 to 41 s each on 8 vCPUs (AMD EPYC).", "optB88-vdW single point of a molecule in the DFT code, with a search for lower electronic states, 3 runs (2 to 16 atoms): 10 to 40 s each on 8 vCPUs (AMD EPYC).", "RPBE single point of a molecule in the DFT code, with a search for lower electronic states, 3 runs (2 to 16 atoms): 5 to 25 s each on 8 vCPUs (AMD EPYC).", "rev-vdW-DF2 single points on 4 structures in the DFT code, with a search for lower electronic states, 2 runs (312 atoms): 919 to 1,137 s each on 32 vCPUs (AMD EPYC, Intel Xeon).", "optB88-vdW single points on 4 structures in the DFT code, with a search for lower electronic states, 2 runs (312 atoms): 1,575 to 4,210 s each on 32 vCPUs (Intel Xeon).", "RPBE single points on 4 structures in the DFT code, with a search for lower electronic states, 2 runs (312 atoms): 1,276 to 4,086 s each on 32 vCPUs (AMD EPYC, Intel Xeon).", "r²SCAN+rVV10 force constants by finite differences in the DFT code, 8 runs (296 to 312 atoms): 751 to 3,702 s each on 32 vCPUs (AMD EPYC, Intel Xeon).", "r²SCAN+rVV10 force constants by finite differences in the DFT code, 2 runs (2 to 16 atoms): 29 to 551 s each on 8 vCPUs (AMD EPYC)."]}